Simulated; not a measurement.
{"formula": "NiZr6Cl15", "space_group": "Im-3m", "property": "magnetic ordering temperature, exchange couplings and magnons", "method": {"name": "r²SCAN linear response, with a classical Monte Carlo", "program": "The DFT code and UppASD 6.0.2"}, "notes": ["These values belong to the calculated collinear order, which may well not be the real one, and another order would have others.", "The spins are turned slightly, with all the electrons free to relax, and the energy is mapped on E = −Σ J e·e over pairs of unit vectors, so a positive J favours parallel spins.", "The model leaves out anisotropy, which can hold a collinear order against a small gain.", "The Curie–Weiss temperature is much rougher than an ordering temperature, and can have the wrong sign where couplings compete.", "A coupling's neighbours are the number of such pairs that an atom of its first site has, on average.", "The remaining notes are on the crystal's structure and ground state.", "Without a U, r²SCAN can turn an insulating oxide or halide with moments into a metal.", "r²SCAN can give a metal moments that are too large, or that the real one lacks, and can choose the wrong order."], "caution": "Some of these results are doubtful; see the notes after them.", "structure": {"cell": {"a": 10.272}, "sites": [["Ni", "2a", 0, 0, 0], ["Zr", "12e", 0.2416, 0, 0], ["Cl", "6b", 0, 0.5, 0.5], ["Cl", "24h", 0, 0.2476, 0.2476]], "relaxed_in": "r²SCAN", "starting_structure": "a calculated one from the Materials Project"}, "values": {"curie_temperature_K": null, "mean_field_temperature_K": null, "curie_weiss_temperature_K": 48, "model_keeps_the_order": false, "magnon_bandwidth_meV": null, "mean_spins_with_what_they_induce_μB": {"Ni": 0.97}, "chief_couplings": [{"pair": "Ni–Ni", "distance_Å": 8.9, "neighbours": 8, "J_meV": -0.05}, {"pair": "Ni–Ni", "distance_Å": 10.27, "neighbours": 6, "J_meV": 2.5}, {"pair": "Ni–Ni", "distance_Å": 14.53, "neighbours": 12, "J_meV": -0.17}]}, "ground_state": {"method": "r²SCAN", "program": "dft", "energy_above_hull_meV_per_atom": 0, "magnetic_order": "ferromagnetic", "kind_of_order_is_decided_in_this_method": false}, "notes_on_the_results": {"notes": ["An oxide or a halide without a gap is often a false metal, whose couplings can be far from the real crystal's.", "In this calculation it is a metal.", "All of one atom's couplings add up to: Ni +12.5 meV. The model fades them out between 12 and 24 Å, and each sum is of the faded ones, though the chief couplings are given whole.", "Cooled in UppASD, the model ends in another collinear order, 0.69 meV per spin below this order. That gain is 9.9% of the cooled state's energy. In that state the Ni–Ni pairs at 8.90 Å that are parallel in this order have a mean cosine of −1.00, and the Ni–Ni pairs at 17.03 Å that are parallel in this order have a mean cosine of −1.00.", "In a classical Monte Carlo (UppASD) the cooled state orders at 40 K, against 54 K in mean field. Since that state isn't the collinear order that was calculated, neither of its temperatures is given as a value. Moments this small change their size as they turn, which the model leaves out, so the temperatures may be wrong by a factor of two or more.", "The response is on a k-mesh of 216 points, with a smearing of 0.1 eV.", "A metal's distant couplings converge slowly. In our test on 142 metals of up to 16 atoms, by the force theorem, a k-mesh 1.5 times as fine, with the couplings faded out by 36 Å, changed the mean-field temperature by a median 1%. It changed those stiffnesses and magnon speeds that we would give as values by a median 3%, and one in ten by over 14%, and it reversed the order's stability against small turns in 9 of the metals.", "The remaining notes are on the crystal's structure and ground state.", "The magnetic order is undecided, since the lowest states are too close to rank with confidence.", "The ground state's Fermi level lies about 0.2 eV above a gap of about 0.9 eV, with 1 electron between them for every 22 atoms."]}, "run_times": {"this_property": ["r²SCAN single point (22 atoms, 3×3×3 k-mesh, spin-polarised, light settings): 10 s on 4 vCPUs (AMD EPYC).", "r²SCAN single point with exchange couplings (22 atoms, 6×6×6 k-mesh, spin-polarised): 8.0 min on 8 vCPUs (Intel Xeon).", "UppASD, classical Heisenberg Monte Carlo temperature scan with the model's ground state (1 spin and 56 couplings per cell, supercells of some thousands of spins): 2.6 min on 2 vCPUs (AMD EPYC).", "Together these used 70 vCPU-minutes."]}}